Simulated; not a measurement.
{"series": "Responses to fields and strains: Fluorite oxides with 2 Sc on cation sites and 1 anion vacancy, in a cell of 32 formula units, as a (001) film at +1% strain", "what_changes": "the host", "about": "These values are gathered from the members' own records, and the series may have further members that aren't given here. A pair of members is compared in the methods that have both. The methods disagree on it if two put it in opposite orders, each by more than any stated margin, and it's otherwise too close to tell if one is within that margin. Signs are counted likewise. A percentage is null where the mean size is within the margin. Agreement between methods doesn't show that they're right.", "quantities": [{"quantity": "the polar phase's static permittivity normal to the film", "methods_and_checks": ["DFT, for one domain at 0 K, from structures that the learned potential PET-MAD proposed. Each functional has its own relaxations. Against measurements, the static permittivity of stress-free cells in r²SCAN+rVV10 had errors of −31 to +145% (8 values) in HfO2 and its alloys and −11 to +27% (6 values) in ZrO2 and its alloys."], "members": [{"member": "Hf0.5Zr0.5O2", "r²SCAN+rVV10": 24.9, "r²SCAN": 25.8, "PBEsol": 25.9, "LDA": 24.2}, {"member": "HfO2", "r²SCAN+rVV10": 22.4, "r²SCAN": 23.2, "PBEsol": 23.4, "LDA": 21.9}, {"member": "ZrO2", "r²SCAN+rVV10": 28.0, "r²SCAN": 28.9, "PBEsol": 28.8, "LDA": 26.8}], "agreement": {"margin": 0.3, "all methods": {"on_each_member's_sign": {"agree": 3, "disagree": 0}, "on_each_pair's_order": {"agree": 3, "disagree": 0}}, "r²SCAN against r²SCAN+rVV10": {"on_each_member's_sign": {"agree": 3, "disagree": 0}, "on_each_pair's_order": {"agree": 3, "disagree": 0}, "mean_difference": 0.867, "mean_absolute_difference_as_percent_of_the_mean_size": 3.5, "mean_absolute_difference_in_changes_between_members_as_percent_of_their_mean_size": 1.8}, "PBEsol against r²SCAN+rVV10": {"on_each_member's_sign": {"agree": 3, "disagree": 0}, "on_each_pair's_order": {"agree": 3, "disagree": 0}, "mean_difference": 0.933, "mean_absolute_difference_as_percent_of_the_mean_size": 3.7, "mean_absolute_difference_in_changes_between_members_as_percent_of_their_mean_size": 3.6}, "LDA against r²SCAN+rVV10": {"on_each_member's_sign": {"agree": 3, "disagree": 0}, "on_each_pair's_order": {"agree": 3, "disagree": 0}, "mean_difference": -0.8, "mean_absolute_difference_as_percent_of_the_mean_size": 3.2, "mean_absolute_difference_in_changes_between_members_as_percent_of_their_mean_size": 12.5}}}, {"quantity": "the polar phase's e33, in C/m²", "methods_and_checks": ["DFT, for one domain at 0 K, from structures that the learned potential PET-MAD proposed. Each functional has its own relaxations. Signs are for an axis along the polarisation, as counted from the fluorite structure. This quantity wasn't checked against measurements in HfO2 or ZrO2."], "members": [{"member": "Hf0.5Zr0.5O2", "r²SCAN+rVV10": -1.61, "r²SCAN": -1.51, "PBEsol": -1.56, "LDA": -1.69}, {"member": "HfO2", "r²SCAN+rVV10": -1.54, "r²SCAN": -1.47, "PBEsol": -1.5, "LDA": -1.59}, {"member": "ZrO2", "r²SCAN+rVV10": -1.74, "r²SCAN": -1.6, "PBEsol": -1.67, "LDA": -1.84}], "agreement": {"margin": 0.015, "all methods": {"on_each_member's_sign": {"agree": 3, "disagree": 0}, "on_each_pair's_order": {"agree": 3, "disagree": 0}}, "r²SCAN against r²SCAN+rVV10": {"on_each_member's_sign": {"agree": 3, "disagree": 0}, "on_each_pair's_order": {"agree": 3, "disagree": 0}, "mean_difference": 0.103, "mean_absolute_difference_as_percent_of_the_mean_size": 6.3, "mean_absolute_difference_in_changes_between_members_as_percent_of_their_mean_size": 35.0}, "PBEsol against r²SCAN+rVV10": {"on_each_member's_sign": {"agree": 3, "disagree": 0}, "on_each_pair's_order": {"agree": 3, "disagree": 0}, "mean_difference": 0.0533, "mean_absolute_difference_as_percent_of_the_mean_size": 3.3, "mean_absolute_difference_in_changes_between_members_as_percent_of_their_mean_size": 15.0}, "LDA against r²SCAN+rVV10": {"on_each_member's_sign": {"agree": 3, "disagree": 0}, "on_each_pair's_order": {"agree": 3, "disagree": 0}, "mean_difference": -0.0767, "mean_absolute_difference_as_percent_of_the_mean_size": 4.7, "mean_absolute_difference_in_changes_between_members_as_percent_of_their_mean_size": 25.0}}}, {"quantity": "the polar phase's d33 with its plane clamped, in pm/V", "methods_and_checks": ["DFT, for one domain at 0 K, from structures that the learned potential PET-MAD proposed. Each functional has its own relaxations. Signs are for an axis along the polarisation, as counted from the fluorite structure. This quantity wasn't checked against measurements in HfO2 or ZrO2."], "members": [{"member": "Hf0.5Zr0.5O2", "r²SCAN+rVV10": -4.31, "r²SCAN": -4.02, "PBEsol": -4.34, "LDA": -4.57}, {"member": "HfO2", "r²SCAN+rVV10": -3.98, "r²SCAN": -3.8, "PBEsol": -4.05, "LDA": -4.14}, {"member": "ZrO2", "r²SCAN+rVV10": -4.81, "r²SCAN": -4.4, "PBEsol": -4.78, "LDA": -5.12}], "agreement": {"margin": 0.05, "all methods": {"on_each_member's_sign": {"agree": 3, "disagree": 0}, "on_each_pair's_order": {"agree": 3, "disagree": 0}}, "r²SCAN against r²SCAN+rVV10": {"on_each_member's_sign": {"agree": 3, "disagree": 0}, "on_each_pair's_order": {"agree": 3, "disagree": 0}, "mean_difference": 0.293, "mean_absolute_difference_as_percent_of_the_mean_size": 6.7, "mean_absolute_difference_in_changes_between_members_as_percent_of_their_mean_size": 27.7}, "PBEsol against r²SCAN+rVV10": {"on_each_member's_sign": {"agree": 3, "disagree": 0}, "on_each_pair's_order": {"agree": 3, "disagree": 0}, "mean_difference": -0.0233, "mean_absolute_difference_as_percent_of_the_mean_size": 1.0, "mean_absolute_difference_in_changes_between_members_as_percent_of_their_mean_size": 12.0}, "LDA against r²SCAN+rVV10": {"on_each_member's_sign": {"agree": 3, "disagree": 0}, "on_each_pair's_order": {"agree": 3, "disagree": 0}, "mean_difference": -0.243, "mean_absolute_difference_as_percent_of_the_mean_size": 5.6, "mean_absolute_difference_in_changes_between_members_as_percent_of_their_mean_size": 18.1}}}, {"quantity": "the monoclinic phase's static permittivity normal to the film, with its long axis (when stress-free) along the film's normal and its twofold axis in the film's plane", "methods_and_checks": ["DFT, for one domain at 0 K, from structures that the learned potential PET-MAD proposed. Each functional has its own relaxations. Against measurements, the static permittivity of stress-free cells in r²SCAN+rVV10 had errors of −31 to +145% (8 values) in HfO2 and its alloys and −11 to +27% (6 values) in ZrO2 and its alloys."], "members": [{"member": "Hf0.5Zr0.5O2", "r²SCAN+rVV10": 15.8, "r²SCAN": 16.3, "PBEsol": 16.6, "LDA": 15.6}, {"member": "HfO2", "r²SCAN+rVV10": 14.9, "r²SCAN": 15.4, "PBEsol": 15.7, "LDA": 14.9}, {"member": "ZrO2", "r²SCAN+rVV10": 16.8, "r²SCAN": 17.3, "PBEsol": 17.5, "LDA": 16.4}], "agreement": {"margin": 0.2, "all methods": {"on_each_member's_sign": {"agree": 3, "disagree": 0}, "on_each_pair's_order": {"agree": 3, "disagree": 0}}, "r²SCAN against r²SCAN+rVV10": {"on_each_member's_sign": {"agree": 3, "disagree": 0}, "on_each_pair's_order": {"agree": 3, "disagree": 0}, "mean_difference": 0.5, "mean_absolute_difference_as_percent_of_the_mean_size": 3.2, "mean_absolute_difference_in_changes_between_members_as_percent_of_their_mean_size": 0.0}, "PBEsol against r²SCAN+rVV10": {"on_each_member's_sign": {"agree": 3, "disagree": 0}, "on_each_pair's_order": {"agree": 3, "disagree": 0}, "mean_difference": 0.767, "mean_absolute_difference_as_percent_of_the_mean_size": 4.8, "mean_absolute_difference_in_changes_between_members_as_percent_of_their_mean_size": 5.3}, "LDA against r²SCAN+rVV10": {"on_each_member's_sign": {"agree": 3, "disagree": 0}, "on_each_pair's_order": {"agree": 3, "disagree": 0}, "mean_difference": -0.2, "mean_absolute_difference_as_percent_of_the_mean_size": 1.3, "mean_absolute_difference_in_changes_between_members_as_percent_of_their_mean_size": 21.1}}}]}